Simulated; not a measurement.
{"property": "core-level binding energies and their shifts (XPS)", "surface": "bare Pt(111)", "species": "What this step leaves on the surface.", "step": "Dissociative adsorption, on bare Pt(111): WF₆ dissociates at its bond to F", "equation": "WF₆ → WF₅* + F*", "notation": "A star marks what is bound to the surface.", "molecules": ["WF₆, tungsten hexafluoride"], "structure_from": "r²SCAN+rVV10 in our DFT code relaxed it, after a search with a learned potential. In that functional the step's energy is +0.38 eV, where a negative one is downhill. That doesn't show that the step occurs, and the product may have lower forms.", "series": ["Core levels after a step on several surfaces: WF₆ dissociates at its bond to F, changing the surface", "Core levels after a step on bare Pt(111): MF₆ dissociates at its bond to F, changing the central atom M", "Core levels after a step on bare Pt(111): WL₆ dissociates at its bond to L, changing the ligand L", "Core levels after a step on bare Pt(111): WF₆ loses one F after another, the first as it arrives from the gas, changing the number of ligands already lost"], "slab": "The slab was cut from the bulk crystal, with 4 atomic layers. The lowest 2 are held at the bulk's places. Here its cell has 64 Pt, W and 6 F in all, on 1.07 nm², which makes 0.94 of the added species per nm².", "definition": "A binding energy is the energy that takes one electron out of that atom's core shell, with the other electrons relaxed and the nuclei held, as in the main line of an X-ray photoelectron spectrum (XPS). It counts from the Fermi level. For a shift from a gas, the clean face's work function is added. A shift is this line less the other, so that a positive one is a higher binding energy. Its initial-state part is the change in the depth of the shell's Kohn–Sham level without a hole, and its final-state part is the rest, which is negative where the hole is better screened. Satellites, multiplets and vibrations are left out.", "method": "Plane-wave PAW DFT in VASP 6.6.1, in r²SCAN, RPBE and PBEsol, all on that one structure, with a cutoff of 450 eV, real-space projectors, Gaussian smearing of 0.15 eV, a Γ-centred 3×3 mesh, and the Coulomb kernel cut off across the vacuum. The PAW files are Pt, W_sv_GW and F. Each energy is the difference of two self-consistent total energies, with and without the hole (ΔSCF). The hole is spherical and has no spin, and the rest of the core is frozen. The runs have no spin. The electron goes to the Fermi level. Our own classical correction, for a charge and its mirror image with the calculated dipole, takes out the repulsion of the hole's periodic images. Charges are Bader's, from critic2, and count the hole's own. They're only a rough guide to a shift, since a hole makes its atom's basin swell, and the border between two atoms of one element moves easily. So a species' gain of Bader electrons overstates what the hole draws from the slab, most of all where its atom is bonded to the surface. A bond here is a distance within about 0.4 Å of the sum of two covalent radii.", "scale": "The calculation gives only differences, so each functional is made to match one measured line of each element, which no shift depends on: W 4f7/2 at 31.4 eV from the Fermi level in tungsten (as given by the X-Ray Data Booklet); F 1s at 694.31 eV in HF gas (as given by Beach, 1985); Pt 4f7/2 at 71.07 eV from the Fermi level in platinum (as given by NIST Technical Note 1289).", "known_errors": "Our lab check was on faces of metals, clean and with atoms or small molecules. r²SCAN missed 19 measured shifts of the substrate's own top atoms by 0.07 eV on average, or 20% of their mean size (RPBE by 0.06 eV and PBEsol by 0.06 eV), and by 0.1 at most, and had the right sign in 15 of the 15 of 0.2 eV or more. It missed 34 binding energies by 0.20 eV on average, or 0.05% (RPBE by 0.26 eV and PBEsol by 0.27 eV), and by 0.7 at most. In a change of those from one species or surface to another it missed by 0.29 eV, or 23% of the changes' mean size. That met our own marks. It had no case like this one, with such a species on this sort of substrate, so these values' errors may be larger. A transition metal's own line in a compound is less sure: r²SCAN missed 6 measured shifts of Ti, Cr, Fe and Co between gases by 0.45 eV on average, or 18% (HSE06 by 0.30 eV). The scale of W is set in a metallic crystal, and carries over to other materials less well. On such scales r²SCAN's binding energies of gases were off from measurements by -0.1 to +0.1 eV for Sn, -1.2 to -0.3 eV for Ti, -1.1 to -0.3 eV for Cr, +0.3 to +0.4 eV for Fe and +0.2 to +0.9 eV for Co (at most 0.3%), and no other element was tested. A distance between such a line and another element's has that error too, and shifts between like compounds should be surer. On the molecules by which we chose the PAW files, r²SCAN's shifts differed on average from those of all-electron PySCF, whose whole core relaxes, by 0.07 eV for W (1%; 4 molecules; 0.03 eV in the final-state part alone), 0.03 eV for F (3%; 8 molecules; 0.01 eV in the final-state part alone) and 0.03 eV for Pt (2%; 3 molecules; 0.05 eV in the final-state part alone). In tests on Al, Cu or Ru, a line moved by 0.02 eV on average and 0.07 at most with the holes twice as far apart, at the same coverage (6 holes, in PBEsol); by 0.01 eV on average and 0.02 at most with a finer k-mesh (6 holes, in PBEsol); by 0.04 eV on average and 0.14 at most with a cutoff of 600 eV and exact projectors (6 holes, in r²SCAN). At the top of a tall species the holes' distance moved one by 0.11 eV. No thicker slab of a metal was tested. No shift of a surface species from a free molecule was checked against measurements, and such a one also has the error of the face's vacuum level. The lines are for this coverage, and include the field of the species in the other cells. In three PBEsol tests outside metals, a quarter of the coverage moved a line by 0.14 to 0.37 eV, or 14 to 27% of the species' change to the vacuum level. A line also depends on its structure: bonds 0.02 Å shorter moved one molecule's Hf 4f by 0.22 eV.", "doubts_on_the_structure": ["The program warned of the electronic state or energy of the lowest product (unconfirmed nonmagnetic state)."], "substrate": {"about": "Its own lines are of a hole in a supercell of 64 atoms of the bulk crystal, at the slab's calculated lattice. The scales' crystals have lattices of their own, so even a pure metal's line can differ a little from the one that sets its scale.", "binding_energy_eV": {"Pt 4f7/2": {"r²SCAN": 71.06, "RPBE": 71.06, "PBEsol": 71.06}}, "clean_face's_work_function_eV": {"r²SCAN": 5.79, "RPBE": 5.53, "PBEsol": 5.84}, "work_function_with_the_species_in_r²SCAN_eV": 6.75}, "lines": [{"line": "W 4f7/2", "atom": "W1", "which_is": "W in F5W, bonded to 5 F, and to Pt of the surface", "atoms_like_it_with_itself": 1, "bond_lengths_ang": {"F": [1.86, 1.86, 1.86, 1.86, 1.87], "surface Pt": [2.46]}, "height_over_the_clean_face's_outermost_heavy_atom_ang": 2.7, "binding_energy_eV": {"r²SCAN": 34.71, "RPBE": 34.45, "PBEsol": 34.38}, "shifts": [{"from": "free WF6's W bonded to 6 F", "eV": {"r²SCAN": -5.37, "RPBE": -5.2, "PBEsol": -4.97}, "initial-state_part_in_r²SCAN_eV": -1.33, "final-state_part_in_r²SCAN_eV": -4.04}], "in_r²SCAN": {"bader_charge_without_and_with_the_hole_e": [3.1, 2.71], "species'_gain_of_bader_electrons_with_the_hole": 1.14, "correction_for_the_hole's_images_already_included_eV": 0.0}}, {"line": "F 1s", "atom": "F2", "which_is": "F, bonded to Pt of the surface", "atoms_like_it_with_itself": 1, "bond_lengths_ang": {"surface Pt": [1.94]}, "height_over_the_clean_face's_outermost_heavy_atom_ang": 2.0, "binding_energy_eV": {"r²SCAN": 681.28, "RPBE": 681.41, "PBEsol": 681.45}, "shifts": [{"from": "free WF6's F bonded to W", "eV": {"r²SCAN": -6.33, "RPBE": -6.2, "PBEsol": -6.05}, "initial-state_part_in_r²SCAN_eV": -2.79, "final-state_part_in_r²SCAN_eV": -3.54}], "in_r²SCAN": {"bader_charge_without_and_with_the_hole_e": [-0.54, 0.01], "species'_gain_of_bader_electrons_with_the_hole": 0.5, "correction_for_the_hole's_images_already_included_eV": -0.01}}, {"line": "F 1s", "atom": "F3", "which_is": "F in F5W, bonded to W", "atoms_like_it_with_itself": 1, "bond_lengths_ang": {"W": [1.87]}, "height_over_the_clean_face's_outermost_heavy_atom_ang": 4.6, "doubt": "The hole draws much of an electron from the slab, although it lies over 4 Å above the surface. That state may be weak in a spectrum, whose main line would then lie higher.", "binding_energy_eV": {"r²SCAN": 683.52, "RPBE": 683.58, "PBEsol": 683.61}, "shifts": [{"from": "free WF6's F bonded to W", "eV": {"r²SCAN": -4.09, "RPBE": -4.02, "PBEsol": -3.89}, "initial-state_part_in_r²SCAN_eV": -1.42, "final-state_part_in_r²SCAN_eV": -2.67}], "in_r²SCAN": {"bader_charge_without_and_with_the_hole_e": [-0.56, 0.03], "species'_gain_of_bader_electrons_with_the_hole": 0.81, "correction_for_the_hole's_images_already_included_eV": -0.15}}, {"line": "F 1s", "atom": "F4", "which_is": "F in F5W, bonded to W", "atoms_like_it_with_itself": 4, "bond_lengths_ang": {"W": [1.86]}, "height_over_the_clean_face's_outermost_heavy_atom_ang": 2.8, "binding_energy_eV": {"r²SCAN": 683.99, "RPBE": 684.01, "PBEsol": 684.04}, "shifts": [{"from": "free WF6's F bonded to W", "eV": {"r²SCAN": -3.61, "RPBE": -3.6, "PBEsol": -3.46}, "initial-state_part_in_r²SCAN_eV": -0.93, "final-state_part_in_r²SCAN_eV": -2.68}], "in_r²SCAN": {"bader_charge_without_and_with_the_hole_e": [-0.61, 0.02], "species'_gain_of_bader_electrons_with_the_hole": 0.64, "correction_for_the_hole's_images_already_included_eV": -0.03}}, {"line": "Pt 4f7/2", "atom": "Pt5", "which_is": "surface Pt bonded to 9 Pt, and to W of the species", "atoms_like_it_with_itself": 1, "bond_lengths_ang": {"Pt": "2.79 to 2.97", "species W": [2.46]}, "height_over_the_clean_face's_outermost_heavy_atom_ang": 0.3, "binding_energy_eV": {"r²SCAN": 71.84, "RPBE": 71.73, "PBEsol": 71.68}, "shifts": [{"from": "the substrate's own line", "eV": {"r²SCAN": 0.78, "RPBE": 0.67, "PBEsol": 0.62}, "initial-state_part_in_r²SCAN_eV": 0.22, "final-state_part_in_r²SCAN_eV": 0.56}], "in_r²SCAN": {"bader_charge_without_and_with_the_hole_e": [-0.32, -0.26], "correction_for_the_hole's_images_already_included_eV": 0.0}}, {"line": "Pt 4f7/2", "atom": "Pt6", "which_is": "surface Pt bonded to 9 Pt, and to F of the species", "atoms_like_it_with_itself": 1, "bond_lengths_ang": {"Pt": "2.80 to 2.82", "species F": [1.94]}, "height_over_the_clean_face's_outermost_heavy_atom_ang": 0.1, "binding_energy_eV": {"r²SCAN": 71.53, "RPBE": 71.45, "PBEsol": 71.44}, "shifts": [{"from": "the substrate's own line", "eV": {"r²SCAN": 0.47, "RPBE": 0.39, "PBEsol": 0.38}, "initial-state_part_in_r²SCAN_eV": 0.37, "final-state_part_in_r²SCAN_eV": 0.1}], "in_r²SCAN": {"bader_charge_without_and_with_the_hole_e": [0.31, 0.29], "correction_for_the_hole's_images_already_included_eV": 0.0}}], "agreement_of_the_functionals": {"shifts_whose_sign_they_agree_on": 6, "shifts_whose_sign_they_disagree_on": 0, "their_mean_span": "0.21 eV, or 6% of the shifts' mean size"}, "clean_face's_top_atoms'_binding_energies_in_r²SCAN_eV": ["Pt bonded to 9 Pt, 0.0 Å deep: 70.72", "Pt bonded to 12 Pt, 2.3 Å deep: 71.01"], "structure": {"about": "In Å, with z along the outward normal. The atoms with lines are numbered, and the rest of the species and the slab's nearest atoms follow.", "cell_ang": [[11.102, 0.0, 0.0], [-5.551, 9.615, 0.0], [0.0, 0.0, 22.0]], "atoms": ["W1 0.00 0.00 0.00", "F2 4.10 2.38 -0.72", "F3 0.02 0.00 1.87", "F4 -1.85 0.07 0.11", "Pt5 -0.04 -0.01 -2.46", "Pt6 4.13 2.39 -2.67", "F 1.85 -0.07 0.06", "F -0.07 -1.85 0.11", "F 0.07 1.85 0.10", "Pt -1.42 -2.42 -2.73", "Pt -2.82 -0.01 -2.72", "Pt 1.33 2.40 -2.74", "Pt 2.74 -0.03 -2.74", "Pt 5.50 3.19 -4.98", "Pt 6.93 2.39 -2.74", "Pt 5.53 4.81 -2.74", "Pt -1.43 2.40 -2.73", "Pt 1.36 -2.43 -2.73", "Pt 2.73 4.82 -2.74", "Pt 5.53 -0.04 -2.74", "Pt 4.12 0.80 -4.98", "Pt 2.74 3.18 -4.99", "Pt -0.04 -1.59 -4.97", "Pt -1.40 0.78 -4.97", "Pt 1.33 0.78 -4.97"]}, "run_times": ["the ground state of a slab in VASP, in PBEsol and then RPBE and then r²SCAN (71 atoms): 1,930 s on 16 vCPUs (AMD EPYC).", "a core hole of a slab in VASP, in PBEsol and then RPBE and then r²SCAN, 6 runs (71 atoms): 2,801 to 12,165 s each on 16 vCPUs (AMD EPYC)."]}